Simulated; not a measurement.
{"formula": "K2LiSbO4", "space_group": "I-4", "property": "orbital make-up of the electronic states", "method": {"name": "r²SCAN, with Löwdin's projections of the states", "program": "our DFT code", "known_error": "In our tests on 61 crystals, our DFT code and VASP agreed within 0.05 eV on a centre and 1 point on a share nine times in ten, but another choice of orbitals often changes a share by 10 to 60% of itself, and typically moves a centre by 0.1 eV, or by 0.3 for an early metal's d and 0.7 for a metal's p."}, "notes": ["Our DFT code projects the states on free atoms' orbitals, made orthogonal by Löwdin's method, and our own script averages over energy, so counts and shares are approximate.", "A shell's centre is the mean energy of the middle 80% of its filled states, over all its element's atoms, and its marks are the means around their 10% and 90% points. Its count includes its share of the bonds, so a formally empty shell has one too.", "What a shell has below the lowest energy that is counted, as in the 2s bands of N, O and F, is left out, so its count can be short.", "Energies are from the valence-band top, and states are counted down to −12 eV, or −17 for K 3p and Sb 5s. A shell may have gaps between its marks, so its centre is a mean and needn't be a level. Weight in a distant band can pull a mark far out, and the centre too.", "The shares of the highest filled and the lowest empty state are means over any states that are degenerate with them. Those within 0.3 eV can differ, since a flatter band nearby can outweigh that state.", "These states are calculated without spin–orbit coupling, which would split Sb 5p.", "The remaining notes are on the crystal's structure and ground state.", "The gap in r²SCAN is typically 20 to 30% too narrow, by our tests."], "caution": "Some of these results are doubtful; see the notes after them.", "structure": {"cell": {"a": 5.862, "c": 7.554}, "sites": [["K", "2a", 0, 0, 0], ["K", "2c", 0, 0.5, 0.25], ["Li", "2b", 0, 0, 0.5], ["Sb", "2d", 0, 0.5, 0.75], ["O", "8g", 0.1419, 0.2695, 0.6149]], "relaxed_in": "r²SCAN", "starting_structure": "a calculated one from the Alexandria database"}, "values": {"filled_shells": {"K 3p": {"electrons_per_atom": 6.0, "centre_eV": -11.4, "lower_mark_eV": -11.6, "upper_mark_eV": -11.2}, "Sb 5s": {"electrons_per_atom": 0.7, "centre_eV": -6.1, "lower_mark_eV": -6.1, "upper_mark_eV": -6.1}, "Sb 5p": {"electrons_per_atom": 1.2, "centre_eV": -2.75, "lower_mark_eV": -3.0, "upper_mark_eV": -2.0}, "O 2p": {"electrons_per_atom": 5.2, "centre_eV": -0.99, "lower_mark_eV": -3.4, "upper_mark_eV": -0.1}}, "shares_within_0.3_eV_of_the_valence_band_top_percent": {"O 2p": 97, "the rest": 3}, "shares_within_0.3_eV_of_the_conduction_band_bottom_percent": {"O 2p": 25, "Sb 5s": 13, "the rest": 61}, "shares_of_the_highest_filled_state_percent": {"O 2p": 97, "the rest": 3}, "shares_of_the_lowest_empty_state_percent": {"O 2p": 22, "Sb 5s": 12, "the rest": 66}}, "ground_state": {"method": "r²SCAN", "program": "our DFT code", "energy_above_hull_meV_per_atom": 41, "magnetic_order": "none"}, "notes_on_the_results": {"notes": ["The highest energy at which K 3p holds most of the states is −11.17 eV, and the next band begins 5.00 eV above that.", "The rest of the states lies in shells that aren't named, such as most elements' outer s, or in no orbital, as between the atoms. At the conduction-band bottom it is so large that the named shells are a poor description. Most metals' empty p shells aren't projected on, so their neighbours' counts and shares take in part of that weight."]}, "run_times": {"this_property": ["Our DFT code, r²SCAN single point with density of states (8 atoms, 6×6×6 k-mesh, 14×14×14 k-mesh for the density of states): 28 s on 16 vCPUs (Intel Xeon)."]}}